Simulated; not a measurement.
{"material": "ScAg₄ on InAlAs₂(110)", "family": "metallic compounds on III–V and II–VI semiconductors", "design": {"semiconductor": "InAlAs2", "face": "(110)", "contact": "ScAg4"}, "name": "ScAg₄ on InAlAs₂(110)", "semiconductor": "InAlAs2", "semiconductor_face": "(110)", "contact": "ScAg4", "contact_structure": "relaxed from COD 2105374", "contact_space_group": "I4/m", "spin": "none, so any magnetic order is left out", "terminating_element": null, "segregated_element": null, "method": "Periodic cells of alternating semiconductor and contact, each with two interfaces and its own orientation of the contact, which takes the strain. The learned potential PET-MAD chose each cell's endings and arrangement. Our DFT code then relaxed all but the semiconductor's middle in r²SCAN (PAW, 480 eV). A barrier joins r²SCAN's Fermi level to the bulk's HSE06 band edges through the electrostatic potential in that middle, with spin–orbit coupling in the valence edge. It and the interface energy are means of the cell's two interfaces. The interface energy is against the bulk semiconductor and the strained contact, whose strain energy is the learned potential's, at the chemical potentials given, which are in the middle of any range that is left free, and against the pure element for any added atoms. That with no reservoir has each cell at the potentials that favour it least, of those that the two crystals allow with the difference between the two mixed elements held as given. A relaxation has settled once its forces are under 0.12 eV/Å and the next step promises under 0.03 eV, or once they are under 0.35 eV/Å and two steps have gained under 0.03 eV.", "check_against_measurements": {"summary": "This method failed its comparison with measurements on such contacts. Against 47 published barriers of cleanly laid contacts on III–V crystals, nearly all pure metals and two on an antimony-covered face, it was 0.30 eV off (root mean square), and 0.19 eV too low on average. The difference between two contacts on one crystal was 0.22 eV off, which is worse than the 0.17 eV of predicting none, though the difference between two semiconductors under one metal did beat that. These compounds, the ordered alloys and interface energies are unchecked. So these values are this method's, and aren't known to be a real contact's.", "properties": {}}, "notes": ["arsenic's chemical potential is against its layers as r²SCAN relaxed them, which lie much further apart than in grey arsenic", "every interface is clean and at 0 K; the search lets the outer 3 to 4 Å of each crystal mix, which for a reactive metal can take up most or all of the contact, as that may be only 11 Å thick", "the search is short and can miss the lowest arrangement, and the barriers have no image lowering or band bending", "the k-mesh is shifted to leave out the zone's centre, so states at a band's very edge aren't sampled; a negative barrier means that the Fermi level lies in the band, and its size is rough", "VASP supplied the band edges' small steps from the k-mesh to the true extrema, and the spin–orbit shift", "the two mixed elements' chemical potentials differ as the energies of formation of InAs and AlAs do, or as nearly as the contact allows", "InAlAs₂ is an ordered crystal, which stands for the alloy with equal parts"], "caution": "Some of these results are doubtful; see the notes after them.", "electron_barrier_eV": 0.14, "hole_barrier_eV": 1.22, "hse06_band_gap_eV": 1.36, "interface_energy_J_per_m2": 0.25, "interface_energy_with_no_reservoir_J_per_m2": 0.57, "values_are": "means over the cells", "cells_without_a_result": 0, "barrier_standard_error_eV": 0.18, "barrier_standard_error_is": "from the difference between a cell's two interfaces", "chemical_potentials_against_the_elements_eV": {"In": -0.37, "Al": -0.85, "As": -0.37, "Sc": -0.49, "Ag": -0.12}, "cells": [{"contact_face": "(101)", "contact_strains_percent": [0.1, -4.4], "area_angstrom2": 98.1, "formula": "Ag64Al24As51In25Sc22", "electron_barrier_eV": 0.25, "hole_barrier_eV": 1.11, "interface_energy_J_per_m2": 0.21, "rough_electron_barriers_at_the_semiconductors_upper_and_lower_faces_from_the_field_in_its_middle_eV": [0.03, 0.47], "k_mesh": [4, 4, 1], "largest_force_eV_per_angstrom": 0.047, "relaxation_settled": true, "thickest_mixed_layer_angstrom": 2.7, "contact_atoms": 86, "contact_atoms_over_3.6_angstrom_from_the_semiconductors": 51, "structure_from_the_learned_potential": {"lattice_angstrom": [[8.311, 5.901, 0.0], [-8.311, 5.901, 0.0], [-3.398, -0.221, 41.672]], "species": ["Ag", "Ag", "Ag", "Ag", "Ag", "Ag", "Ag", "Ag", "Ag", "Ag", "Ag", "In", "Ag", "Ag", "Ag", "Ag", "Sc", "Ag", "In", "In", "Sc", "Sc", "Sc", "Sc", "As", "As", "As", "As", "As", "As", "As", "As", "Al", "Al", "Al", "Al", "As", "As", "In", "In", "As", "In", "In", "As", "Al", "Al", "Al", "Al", "As", "As", "As", "As", "As", "As", "As", "As", "In", "In", "In", "In", "Al", "As", "Al", "As", "Al", "As", "Al", "As", "As", "As", "As", "As", "In", "In", "In", "In", "Al", "As", "Al", "As", "Al", "As", "Al", "As", "As", "As", "As", "As", "In", "In", "In", "In", "Al", "As", "Al", "As", "Al", "As", "Al", "As", "As", "As", "As", "As", "In", "In", "In", "In", "Al", "Al", "Al", "Al", "As", "As", "As", "As", "Sc", "As", "As", "As", "Sc", "In", "Sc", "Sc", "Sc", "In", "Ag", "Ag", "Ag", "Ag", "Ag", "Ag", "Ag", "Ag", "Ag", "Ag", "Ag", "Ag", "Ag", "Ag", "Ag", "Ag", "Sc", "Sc", "Sc", "Sc", "Ag", "Ag", "Ag", "Ag", "Ag", "Ag", "Ag", "Ag", "Ag", "Ag", "Ag", "Ag", "Ag", "Ag", "Ag", "Ag", "Sc", "Sc", "Sc", "Sc", "Ag", "Ag", "Ag", "Ag", "Ag", "Ag", "Ag", "Ag", "Ag", "Ag", "Ag", "Ag", "Ag", "Ag", "Ag", "Ag", "Sc", "Sc", "Sc", "Sc"], "cartesian_positions_angstrom": [[-5.012, 5.961, -17.834], [-0.88, 8.949, -17.856], [1.246, 4.481, -17.831], [5.373, 7.485, -17.694], [-0.982, 6.064, -17.324], [1.187, 1.715, -17.158], [5.319, 4.703, -17.122], [3.161, 9.028, -16.99], [2.969, 6.248, -16.608], [-3.169, 7.682, -16.478], [-1.06, 3.363, -16.492], [1.019, 10.672, -16.314], [-3.34, 4.891, -15.811], [0.762, 7.744, -15.844], [3.099, 3.481, -15.725], [7.257, 6.538, -15.629], [-1.895, 9.576, -14.633], [4.738, 6.449, -14.589], [-1.299, 6.491, -14.514], [1.014, 2.143, -14.316], [1.967, 5.639, -13.905], [2.392, 8.958, -13.886], [-2.194, 2.903, -13.807], [-4.298, 7.401, -13.586], [0.256, 10.424, -13.499], [-4.051, 4.684, -13.226], [4.152, 4.194, -13.234], [-0.18, 4.405, -13.117], [2.067, 7.275, -11.684], [6.258, 7.246, -11.62], [-2.147, 7.392, -11.599], [-6.173, 7.305, -11.54], [0.066, 11.819, -11.467], [4.194, 5.882, -11.381], [-0.103, 5.983, -11.236], [-4.092, 5.901, -11.081], [0.012, 10.463, -9.398], [4.145, 4.588, -9.307], [-2.024, 2.856, -9.441], [2.088, 2.984, -9.421], [-0.015, 4.555, -9.264], [-2.096, 8.9, -9.42], [2.044, 8.816, -9.418], [-4.127, 4.428, -9.194], [0.02, 11.789, -7.276], [4.165, 5.921, -7.243], [-0.021, 5.922, -7.227], [-4.16, 5.928, -7.224], [-6.237, 7.27, -7.32], [-2.086, 7.281, -7.322], [2.07, 7.248, -7.306], [6.257, 7.239, -7.294], [-4.156, 4.554, -5.194], [0.0, 10.455, -5.194], [0.0, 4.554, -5.194], [4.156, 4.554, -5.194], [2.078, 8.852, -5.194], [-2.078, 8.852, -5.194], [-2.078, 2.951, -5.194], [2.078, 2.951, -5.194], [-4.156, 5.901, -3.117], [2.078, 7.249, -3.117], [8.311, 5.901, -3.117], [-2.078, 7.249, -3.117], [0.0, 5.901, -3.117], [6.233, 7.249, -3.117], [4.156, 5.901, -3.117], [-6.233, 7.249, -3.117], [-4.156, 4.554, -1.039], [0.0, 10.455, -1.039], [0.0, 4.554, -1.039], [4.156, 4.554, -1.039], [2.078, 8.852, -1.039], [-2.078, 8.852, -1.039], [-2.078, 2.951, -1.039], [2.078, 2.951, -1.039], [-4.156, 5.901, 1.039], [2.078, 7.249, 1.039], [8.311, 5.901, 1.039], [-2.078, 7.249, 1.039], [0.0, 5.901, 1.039], [6.233, 7.249, 1.039], [4.156, 5.901, 1.039], [-6.233, 7.249, 1.039], [-4.156, 4.554, 3.117], [0.0, 10.455, 3.117], [0.0, 4.554, 3.117], [4.156, 4.554, 3.117], [2.078, 8.852, 3.117], [-2.078, 8.852, 3.117], [-2.078, 2.951, 3.117], [2.078, 2.951, 3.117], [-4.156, 5.901, 5.194], [2.078, 7.249, 5.194], [8.311, 5.901, 5.194], [-2.078, 7.249, 5.194], [0.0, 5.901, 5.194], [6.233, 7.249, 5.194], [4.156, 5.901, 5.194], [-6.233, 7.249, 5.194], [0.063, 10.351, 7.146], [-4.223, 4.553, 7.276], [4.159, 4.484, 7.284], [0.006, 4.585, 7.297], [2.021, 2.912, 7.258], [-2.114, 3.003, 7.275], [-2.05, 8.799, 7.299], [2.13, 8.676, 7.428], [-0.02, 11.962, 8.93], [-4.269, 5.904, 9.324], [4.432, 5.754, 9.355], [0.011, 5.889, 9.406], [-2.104, 7.2, 9.459], [6.301, 7.412, 9.483], [-6.29, 7.4, 9.557], [2.162, 7.208, 9.747], [2.312, 4.066, 10.401], [0.084, 10.597, 10.847], [-4.249, 4.434, 11.273], [-0.077, 4.335, 11.422], [4.418, 7.687, 11.436], [-1.872, 8.948, 11.58], [-0.077, 1.558, 11.755], [-2.104, 6.015, 12.059], [1.747, 9.195, 12.186], [4.262, 4.859, 12.351], [1.797, 6.36, 12.922], [-4.412, 7.936, 12.931], [-2.23, 3.398, 13.165], [-0.31, 10.906, 13.379], [1.695, 3.582, 13.601], [-4.542, 5.155, 13.79], [-0.401, 7.958, 13.783], [5.865, 6.636, 13.818], [-6.73, 6.764, 14.347], [3.597, 8.18, 14.402], [-0.479, 5.22, 14.478], [-2.562, 9.65, 14.579], [-2.707, 6.822, 15.107], [1.471, 9.825, 15.184], [-0.557, 2.408, 15.161], [3.51, 5.368, 15.177], [1.334, 7.031, 15.891], [-0.737, 11.464, 16.061], [-2.841, 4.021, 15.933], [-4.943, 8.449, 15.852], [-0.899, 8.627, 16.635], [5.299, 7.153, 16.639], [-5.073, 5.681, 16.593], [1.199, 4.222, 16.565], [-1.004, 5.848, 17.335], [5.198, 4.371, 17.371], [3.131, 8.806, 17.355], [1.09, 1.445, 17.368], [0.944, 10.407, 18.079], [-1.126, 3.023, 18.022], [-3.223, 7.449, 17.996], [3.007, 5.998, 18.041], [0.821, 7.624, 18.785], [7.047, 6.164, 18.826], [-3.319, 4.673, 18.752], [2.91, 3.208, 18.745], [0.701, 4.831, 19.468], [-1.398, 9.252, 19.497], [4.841, 7.8, 19.507], [-5.537, 6.301, 19.458], [-1.535, 6.457, 20.179], [4.692, 5.01, 20.217], [2.614, 9.407, 20.216], [0.562, 2.046, 20.206], [-1.619, 3.685, 20.937], [-3.74, 8.106, 20.904], [2.509, 6.654, 20.978], [0.428, 11.054, 20.938], [0.293, 8.23, 21.681], [6.563, 6.784, 21.657], [-3.852, 5.258, 21.582], [2.402, 3.826, 21.617], [0.218, 5.47, 22.332], [-1.89, 9.888, 22.334], [4.36, 8.423, 22.382], [-6.05, 6.923, 22.316], [0.105, 2.686, 23.084], [-2.066, 7.082, 22.99], [4.208, 5.648, 23.082], [2.082, 10.001, 23.052]]}, "structure_relaxed_in_r2scan": {"lattice_angstrom": [[8.311, 5.901, 0.0], [-8.311, 5.901, 0.0], [-3.392, -0.171, 41.648]], "species": ["Ag", "Ag", "Ag", "Ag", "Ag", "Ag", "Ag", "Ag", "Ag", "Ag", "Ag", "In", "Ag", "Ag", "Ag", "Ag", "Sc", "Ag", "In", "In", "Sc", "Sc", "Sc", "Sc", "As", "As", "As", "As", "As", "As", "As", "As", "Al", "Al", "Al", "Al", "As", "As", "In", "In", "As", "In", "In", "As", "Al", "Al", "Al", "Al", "As", "As", "As", "As", "As", "As", "As", "As", "In", "In", "In", "In", "Al", "As", "Al", "As", "Al", "As", "Al", "As", "As", "As", "As", "As", "In", "In", "In", "In", "Al", "As", "Al", "As", "Al", "As", "Al", "As", "As", "As", "As", "As", "In", "In", "In", "In", "Al", "As", "Al", "As", "Al", "As", "Al", "As", "As", "As", "As", "As", "In", "In", "In", "In", "Al", "Al", "Al", "Al", "As", "As", "As", "As", "Sc", "As", "As", "As", "Sc", "In", "Sc", "Sc", "Sc", "In", "Ag", "Ag", "Ag", "Ag", "Ag", "Ag", "Ag", "Ag", "Ag", "Ag", "Ag", "Ag", "Ag", "Ag", "Ag", "Ag", "Sc", "Sc", "Sc", "Sc", "Ag", "Ag", "Ag", "Ag", "Ag", "Ag", "Ag", "Ag", "Ag", "Ag", "Ag", "Ag", "Ag", "Ag", "Ag", "Ag", "Sc", "Sc", "Sc", "Sc", "Ag", "Ag", "Ag", "Ag", "Ag", "Ag", "Ag", "Ag", "Ag", "Ag", "Ag", "Ag", "Ag", "Ag", "Ag", "Ag", "Sc", "Sc", "Sc", "Sc"], "cartesian_positions_angstrom": [[-5.023, 5.933, -17.841], [-0.904, 8.923, -17.853], [1.247, 4.47, -17.801], [5.373, 7.467, -17.649], [-1.002, 6.05, -17.322], [1.181, 1.694, -17.158], [5.319, 4.695, -17.114], [3.159, 9.017, -17.017], [2.966, 6.253, -16.585], [-3.164, 7.666, -16.484], [-1.061, 3.341, -16.484], [1.042, 10.639, -16.324], [-3.357, 4.893, -15.806], [0.739, 7.747, -15.835], [3.1, 3.486, -15.724], [7.286, 6.498, -15.613], [-1.855, 9.531, -14.651], [4.761, 6.423, -14.611], [-1.291, 6.451, -14.536], [0.967, 2.194, -14.363], [1.952, 5.649, -13.888], [2.354, 8.962, -13.876], [-2.225, 2.911, -13.81], [-4.332, 7.412, -13.649], [0.256, 10.485, -13.494], [-4.079, 4.696, -13.22], [4.178, 4.189, -13.238], [-0.191, 4.402, -13.097], [2.087, 7.267, -11.647], [6.254, 7.245, -11.596], [-2.132, 7.403, -11.582], [-6.162, 7.314, -11.528], [0.077, 11.841, -11.463], [4.205, 5.866, -11.389], [-0.097, 5.99, -11.242], [-4.085, 5.92, -11.097], [0.012, 10.474, -9.381], [4.146, 4.593, -9.29], [-2.029, 2.868, -9.452], [2.092, 2.989, -9.436], [-0.013, 4.557, -9.26], [-2.095, 8.908, -9.433], [2.051, 8.836, -9.425], [-4.126, 4.444, -9.196], [0.025, 11.798, -7.282], [4.165, 5.931, -7.248], [-0.02, 5.922, -7.237], [-4.156, 5.929, -7.236], [-6.23, 7.282, -7.311], [-2.083, 7.292, -7.313], [2.068, 7.259, -7.301], [6.259, 7.251, -7.284], [-4.156, 4.554, -5.194], [0.0, 10.455, -5.194], [0.0, 4.554, -5.194], [4.156, 4.554, -5.194], [2.078, 8.852, -5.194], [-2.078, 8.852, -5.194], [-2.078, 2.951, -5.194], [2.078, 2.951, -5.194], [-4.156, 5.901, -3.117], [2.078, 7.249, -3.117], [8.311, 5.901, -3.117], [-2.078, 7.249, -3.117], [0.0, 5.901, -3.117], [6.233, 7.249, -3.117], [4.156, 5.901, -3.117], [-6.233, 7.249, -3.117], [-4.156, 4.554, -1.039], [0.0, 10.455, -1.039], [0.0, 4.554, -1.039], [4.156, 4.554, -1.039], [2.078, 8.852, -1.039], [-2.078, 8.852, -1.039], [-2.078, 2.951, -1.039], [2.078, 2.951, -1.039], [-4.156, 5.901, 1.039], [2.078, 7.249, 1.039], [8.311, 5.901, 1.039], [-2.078, 7.249, 1.039], [0.0, 5.901, 1.039], [6.233, 7.249, 1.039], [4.156, 5.901, 1.039], [-6.233, 7.249, 1.039], [-4.156, 4.554, 3.117], [0.0, 10.455, 3.117], [0.0, 4.554, 3.117], [4.156, 4.554, 3.117], [2.078, 8.852, 3.117], [-2.078, 8.852, 3.117], [-2.078, 2.951, 3.117], [2.078, 2.951, 3.117], [-4.156, 5.901, 5.194], [2.078, 7.249, 5.194], [8.311, 5.901, 5.194], [-2.078, 7.249, 5.194], [0.0, 5.901, 5.194], [6.233, 7.249, 5.194], [4.156, 5.901, 5.194], [-6.233, 7.249, 5.194], [0.063, 10.36, 7.143], [-4.217, 4.552, 7.254], [4.168, 4.487, 7.248], [0.013, 4.584, 7.265], [2.03, 2.911, 7.271], [-2.105, 3.01, 7.292], [-2.042, 8.798, 7.326], [2.134, 8.685, 7.445], [-0.007, 11.957, 8.959], [-4.262, 5.881, 9.328], [4.479, 5.712, 9.33], [0.049, 5.848, 9.402], [-2.087, 7.155, 9.44], [6.313, 7.419, 9.477], [-6.269, 7.4, 9.535], [2.143, 7.232, 9.735], [2.373, 4.075, 10.429], [0.078, 10.573, 10.848], [-4.226, 4.422, 11.281], [-0.034, 4.334, 11.389], [4.365, 7.657, 11.393], [-1.877, 8.93, 11.579], [-0.092, 1.565, 11.812], [-2.043, 6.009, 12.097], [1.737, 9.179, 12.208], [4.274, 4.839, 12.424], [1.8, 6.351, 12.984], [-4.411, 7.914, 12.95], [-2.264, 3.406, 13.162], [-0.328, 10.894, 13.384], [1.68, 3.577, 13.609], [-4.561, 5.151, 13.785], [-0.406, 7.951, 13.797], [5.855, 6.645, 13.812], [-6.744, 6.751, 14.348], [3.59, 8.183, 14.4], [-0.491, 5.206, 14.522], [-2.567, 9.637, 14.618], [-2.708, 6.806, 15.114], [1.469, 9.823, 15.188], [-0.565, 2.396, 15.148], [3.504, 5.356, 15.201], [1.332, 7.032, 15.938], [-0.754, 11.452, 16.074], [-2.854, 4.005, 15.942], [-4.969, 8.449, 15.865], [-0.901, 8.624, 16.658], [5.273, 7.144, 16.646], [-5.087, 5.684, 16.598], [1.182, 4.22, 16.586], [-1.012, 5.853, 17.352], [5.193, 4.373, 17.397], [3.124, 8.818, 17.37], [1.072, 1.446, 17.365], [0.932, 10.404, 18.081], [-1.14, 3.013, 18.013], [-3.227, 7.447, 17.996], [2.995, 5.998, 18.066], [0.814, 7.626, 18.802], [7.04, 6.163, 18.822], [-3.322, 4.68, 18.743], [2.903, 3.208, 18.731], [0.684, 4.823, 19.468], [-1.399, 9.257, 19.516], [4.841, 7.82, 19.499], [-5.55, 6.318, 19.442], [-1.54, 6.474, 20.192], [4.685, 5.029, 20.222], [2.614, 9.427, 20.219], [0.542, 2.049, 20.205], [-1.616, 3.709, 20.932], [-3.75, 8.128, 20.891], [2.515, 6.68, 20.973], [0.42, 11.064, 20.931], [0.294, 8.234, 21.686], [6.561, 6.791, 21.652], [-3.849, 5.275, 21.568], [2.398, 3.838, 21.603], [0.231, 5.495, 22.334], [-1.894, 9.896, 22.316], [4.383, 8.448, 22.364], [-6.051, 6.926, 22.292], [0.11, 2.714, 23.064], [-2.083, 7.111, 22.988], [4.192, 5.674, 23.067], [2.087, 10.027, 23.027]]}}, {"contact_face": "(101)", "contact_strains_percent": [0.1, -4.4], "area_angstrom2": 98.1, "formula": "Ag50Al24As51In23Sc18", "electron_barrier_eV": 0.02, "hole_barrier_eV": 1.34, "interface_energy_J_per_m2": 0.29, "rough_electron_barriers_at_the_semiconductors_upper_and_lower_faces_from_the_field_in_its_middle_eV": [0.29, -0.24], "k_mesh": [4, 4, 1], "largest_force_eV_per_angstrom": 0.056, "relaxation_settled": true, "thickest_mixed_layer_angstrom": 3.1, "contact_atoms": 68, "contact_atoms_over_3.6_angstrom_from_the_semiconductors": 38, "structure_from_the_learned_potential": {"lattice_angstrom": [[8.311, 5.901, 0.0], [-8.311, 5.901, 0.0], [7.354, 0.594, 38.114]], "species": ["Ag", "Ag", "Ag", "Ag", "Ag", "Ag", "Ag", "Ag", "Ag", "Ag", "Ag", "Ag", "Ag", "Ag", "Ag", "Ag", "In", "Sc", "Sc", "Sc", "Sc", "In", "As", "As", "As", "As", "As", "As", "Sc", "Al", "As", "Al", "As", "Al", "Al", "As", "As", "In", "As", "As", "In", "In", "In", "Al", "Al", "Al", "Al", "As", "As", "As", "As", "As", "As", "As", "As", "In", "In", "In", "In", "Al", "As", "Al", "As", "Al", "As", "Al", "As", "As", "As", "As", "As", "In", "In", "In", "In", "Al", "As", "Al", "As", "Al", "As", "Al", "As", "As", "As", "As", "As", "In", "In", "In", "In", "Al", "As", "Al", "As", "Al", "As", "Al", "As", "As", "As", "As", "As", "In", "In", "In", "In", "Al", "Al", "Al", "Al", "As", "As", "As", "As", "As", "As", "As", "In", "Sc", "Sc", "Sc", "Ag", "Ag", "Sc", "Sc", "Ag", "Ag", "Ag", "Ag", "Ag", "Ag", "Ag", "Ag", "Ag", "Ag", "Ag", "Ag", "Ag", "Ag", "Ag", "Ag", "Sc", "Sc", "Sc", "Sc", "Ag", "Ag", "Ag", "Ag", "Ag", "Ag", "Ag", "Ag", "Ag", "Ag", "Ag", "Ag", "Ag", "Ag", "Ag", "Ag", "Sc", "Sc", "Sc", "Sc"], "cartesian_positions_angstrom": [[-0.371, 3.465, -17.814], [-4.472, 6.4, -17.77], [5.696, 4.845, -17.606], [1.425, 7.811, -17.423], [-7.193, 6.759, -17.064], [-3.084, 3.825, -17.056], [2.838, 5.29, -16.856], [-1.374, 8.256, -16.71], [-5.851, 4.357, -16.441], [-1.548, 1.445, -16.418], [-0.034, 5.757, -16.104], [-4.25, 8.712, -16.021], [-0.309, 10.668, -15.709], [3.741, 7.7, -15.715], [1.224, 3.14, -15.507], [-2.858, 6.15, -15.464], [5.366, 5.693, -14.818], [-2.394, 3.121, -14.217], [-6.511, 6.362, -14.156], [2.296, 5.536, -14.006], [1.918, 8.884, -14.01], [-1.988, 8.445, -13.913], [-4.378, 4.777, -13.631], [-0.249, 4.676, -13.625], [0.018, 10.343, -13.134], [4.163, 4.068, -13.028], [2.169, 7.312, -11.763], [6.225, 7.417, -11.733], [0.087, 3.013, -11.673], [0.019, 6.056, -11.492], [-6.247, 7.246, -11.51], [-4.106, 5.889, -11.448], [-2.074, 7.293, -11.483], [4.234, 5.88, -11.39], [-0.074, 11.777, -11.243], [0.036, 4.531, -9.446], [-4.194, 4.554, -9.377], [2.066, 8.816, -9.478], [4.232, 4.626, -9.275], [-0.021, 10.406, -9.25], [-2.173, 2.919, -9.393], [-2.089, 8.826, -9.374], [2.236, 2.966, -9.295], [-4.148, 5.874, -7.256], [0.003, 5.908, -7.247], [0.002, 11.804, -7.228], [4.151, 5.937, -7.203], [2.071, 7.261, -7.348], [-2.083, 7.226, -7.307], [6.241, 7.262, -7.303], [-6.216, 7.233, -7.282], [-4.156, 4.554, -5.194], [0.0, 10.455, -5.194], [0.0, 4.554, -5.194], [4.156, 4.554, -5.194], [2.078, 8.852, -5.194], [-2.078, 8.852, -5.194], [-2.078, 2.951, -5.194], [2.078, 2.951, -5.194], [-4.156, 5.901, -3.117], [2.078, 7.249, -3.117], [8.311, 5.901, -3.117], [-2.078, 7.249, -3.117], [0.0, 5.901, -3.117], [6.233, 7.249, -3.117], [4.156, 5.901, -3.117], [-6.233, 7.249, -3.117], [-4.156, 4.554, -1.039], [0.0, 10.455, -1.039], [0.0, 4.554, -1.039], [4.156, 4.554, -1.039], [2.078, 8.852, -1.039], [-2.078, 8.852, -1.039], [-2.078, 2.951, -1.039], [2.078, 2.951, -1.039], [-4.156, 5.901, 1.039], [2.078, 7.249, 1.039], [8.311, 5.901, 1.039], [-2.078, 7.249, 1.039], [0.0, 5.901, 1.039], [6.233, 7.249, 1.039], [4.156, 5.901, 1.039], [-6.233, 7.249, 1.039], [-4.156, 4.554, 3.117], [0.0, 10.455, 3.117], [0.0, 4.554, 3.117], [4.156, 4.554, 3.117], [2.078, 8.852, 3.117], [-2.078, 8.852, 3.117], [-2.078, 2.951, 3.117], [2.078, 2.951, 3.117], [-4.156, 5.901, 5.194], [2.078, 7.249, 5.194], [8.311, 5.901, 5.194], [-2.078, 7.249, 5.194], [0.0, 5.901, 5.194], [6.233, 7.249, 5.194], [4.156, 5.901, 5.194], [-6.233, 7.249, 5.194], [-0.029, 10.337, 7.2], [4.157, 4.542, 7.241], [0.019, 4.557, 7.25], [-4.162, 4.541, 7.261], [-2.064, 2.967, 7.28], [2.1, 8.816, 7.296], [2.076, 2.937, 7.309], [-2.132, 8.77, 7.334], [-0.097, 11.813, 9.099], [4.241, 5.966, 9.238], [0.095, 5.908, 9.29], [-4.232, 5.793, 9.358], [-6.357, 7.246, 9.434], [6.282, 7.427, 9.5], [2.125, 7.366, 9.548], [-2.078, 7.256, 9.614], [4.075, 4.076, 10.856], [0.25, 4.41, 11.263], [-0.267, 10.846, 11.351], [-4.635, 4.074, 11.66], [-2.119, 5.503, 11.675], [-0.246, 1.792, 11.717], [-5.071, 7.552, 11.729], [1.169, 8.648, 11.761], [5.451, 6.051, 11.891], [2.359, 5.961, 11.93], [-1.95, 8.932, 11.952], [-2.656, 2.597, 13.152], [-6.702, 5.421, 13.171], [-0.257, 6.783, 13.315], [3.82, 3.873, 13.478], [-3.152, 7.205, 13.903], [0.988, 4.24, 13.906], [2.928, 8.616, 13.964], [7.191, 5.787, 14.009], [4.426, 6.293, 14.618], [-6.047, 7.701, 14.548], [0.232, 9.206, 14.609], [-1.837, 4.795, 14.622], [-0.499, 2.263, 15.22], [-4.657, 5.171, 15.199], [1.66, 6.611, 15.372], [-2.475, 9.618, 15.394], [-7.396, 5.67, 16.121], [-3.245, 2.737, 16.087], [2.962, 4.17, 16.127], [-1.163, 7.153, 16.111], [6.408, 6.123, 16.803], [2.248, 9.059, 16.777], [0.123, 4.635, 16.749], [-4.044, 7.566, 16.718], [-0.521, 9.55, 17.563], [3.624, 6.599, 17.536], [1.473, 2.175, 17.506], [-2.686, 5.136, 17.494], [-1.233, 2.608, 18.19], [-5.408, 5.543, 18.217], [0.828, 7.022, 18.224], [4.967, 4.068, 18.204], [-8.17, 6.08, 19.01], [-3.999, 3.111, 18.989], [2.138, 4.54, 18.944], [-2.016, 7.488, 18.931], [1.493, 9.456, 19.702], [5.652, 6.543, 19.646], [-4.888, 7.938, 19.631], [-0.728, 4.964, 19.649]]}, "structure_relaxed_in_r2scan": {"lattice_angstrom": [[8.311, 5.901, 0.0], [-8.311, 5.901, 0.0], [7.356, 0.635, 38.072]], "species": ["Ag", "Ag", "Ag", "Ag", "Ag", "Ag", "Ag", "Ag", "Ag", "Ag", "Ag", "Ag", "Ag", "Ag", "Ag", "Ag", "In", "Sc", "Sc", "Sc", "Sc", "In", "As", "As", "As", "As", "As", "As", "Sc", "Al", "As", "Al", "As", "Al", "Al", "As", "As", "In", "As", "As", "In", "In", "In", "Al", "Al", "Al", "Al", "As", "As", "As", "As", "As", "As", "As", "As", "In", "In", "In", "In", "Al", "As", "Al", "As", "Al", "As", "Al", "As", "As", "As", "As", "As", "In", "In", "In", "In", "Al", "As", "Al", "As", "Al", "As", "Al", "As", "As", "As", "As", "As", "In", "In", "In", "In", "Al", "As", "Al", "As", "Al", "As", "Al", "As", "As", "As", "As", "As", "In", "In", "In", "In", "Al", "Al", "Al", "Al", "As", "As", "As", "As", "As", "As", "As", "In", "Sc", "Sc", "Sc", "Ag", "Ag", "Sc", "Sc", "Ag", "Ag", "Ag", "Ag", "Ag", "Ag", "Ag", "Ag", "Ag", "Ag", "Ag", "Ag", "Ag", "Ag", "Ag", "Ag", "Sc", "Sc", "Sc", "Sc", "Ag", "Ag", "Ag", "Ag", "Ag", "Ag", "Ag", "Ag", "Ag", "Ag", "Ag", "Ag", "Ag", "Ag", "Ag", "Ag", "Sc", "Sc", "Sc", "Sc"], "cartesian_positions_angstrom": [[-0.381, 3.459, -17.79], [-4.498, 6.379, -17.772], [5.694, 4.829, -17.581], [1.428, 7.775, -17.435], [-7.23, 6.753, -17.067], [-3.115, 3.805, -17.07], [2.847, 5.276, -16.848], [-1.352, 8.263, -16.743], [-5.89, 4.343, -16.452], [-1.558, 1.45, -16.421], [-0.045, 5.747, -16.106], [-4.249, 8.689, -16.019], [-0.336, 10.678, -15.669], [3.731, 7.695, -15.667], [1.226, 3.136, -15.495], [-2.853, 6.14, -15.499], [5.377, 5.698, -14.808], [-2.386, 3.16, -14.258], [-6.491, 6.382, -14.205], [2.342, 5.545, -14.034], [1.972, 8.93, -13.973], [-1.97, 8.429, -13.948], [-4.354, 4.838, -13.62], [-0.199, 4.7, -13.622], [0.046, 10.362, -13.102], [4.172, 4.063, -13.009], [2.158, 7.317, -11.718], [6.212, 7.436, -11.744], [0.098, 3.019, -11.698], [0.025, 6.055, -11.499], [-6.258, 7.251, -11.464], [-4.116, 5.902, -11.446], [-2.066, 7.283, -11.47], [4.225, 5.889, -11.414], [-0.095, 11.803, -11.237], [0.024, 4.54, -9.432], [-4.197, 4.558, -9.366], [2.049, 8.83, -9.498], [4.216, 4.634, -9.28], [-0.03, 10.427, -9.238], [-2.17, 2.92, -9.42], [-2.094, 8.837, -9.392], [2.215, 2.976, -9.306], [-4.145, 5.882, -7.273], [0.007, 5.908, -7.274], [-0.002, 11.815, -7.238], [4.148, 5.936, -7.224], [2.068, 7.277, -7.337], [-2.078, 7.238, -7.292], [6.235, 7.277, -7.297], [-6.218, 7.245, -7.273], [-4.156, 4.554, -5.194], [0.0, 10.455, -5.194], [0.0, 4.554, -5.194], [4.156, 4.554, -5.194], [2.078, 8.852, -5.194], [-2.078, 8.852, -5.194], [-2.078, 2.951, -5.194], [2.078, 2.951, -5.194], [-4.156, 5.901, -3.117], [2.078, 7.249, -3.117], [8.311, 5.901, -3.117], [-2.078, 7.249, -3.117], [0.0, 5.901, -3.117], [6.233, 7.249, -3.117], [4.156, 5.901, -3.117], [-6.233, 7.249, -3.117], [-4.156, 4.554, -1.039], [0.0, 10.455, -1.039], [0.0, 4.554, -1.039], [4.156, 4.554, -1.039], [2.078, 8.852, -1.039], [-2.078, 8.852, -1.039], [-2.078, 2.951, -1.039], [2.078, 2.951, -1.039], [-4.156, 5.901, 1.039], [2.078, 7.249, 1.039], [8.311, 5.901, 1.039], [-2.078, 7.249, 1.039], [0.0, 5.901, 1.039], [6.233, 7.249, 1.039], [4.156, 5.901, 1.039], [-6.233, 7.249, 1.039], [-4.156, 4.554, 3.117], [0.0, 10.455, 3.117], [0.0, 4.554, 3.117], [4.156, 4.554, 3.117], [2.078, 8.852, 3.117], [-2.078, 8.852, 3.117], [-2.078, 2.951, 3.117], [2.078, 2.951, 3.117], [-4.156, 5.901, 5.194], [2.078, 7.249, 5.194], [8.311, 5.901, 5.194], [-2.078, 7.249, 5.194], [0.0, 5.901, 5.194], [6.233, 7.249, 5.194], [4.156, 5.901, 5.194], [-6.233, 7.249, 5.194], [-0.024, 10.334, 7.19], [4.157, 4.542, 7.227], [0.017, 4.56, 7.234], [-4.154, 4.545, 7.246], [-2.058, 2.962, 7.315], [2.109, 8.818, 7.323], [2.074, 2.933, 7.343], [-2.13, 8.768, 7.359], [-0.101, 11.797, 9.125], [4.247, 5.953, 9.248], [0.098, 5.901, 9.299], [-4.193, 5.786, 9.368], [-6.345, 7.222, 9.422], [6.287, 7.401, 9.488], [2.125, 7.348, 9.533], [-2.062, 7.252, 9.593], [4.076, 4.061, 10.815], [0.277, 4.394, 11.221], [-0.286, 10.883, 11.397], [-4.62, 4.01, 11.63], [-2.109, 5.472, 11.686], [-0.236, 1.831, 11.769], [-5.072, 7.582, 11.744], [1.164, 8.661, 11.764], [5.417, 6.043, 11.948], [2.365, 5.975, 11.977], [-1.946, 8.904, 11.955], [-2.655, 2.611, 13.166], [-6.644, 5.4, 13.14], [-0.244, 6.781, 13.275], [3.819, 3.874, 13.459], [-3.159, 7.176, 13.868], [0.984, 4.234, 13.905], [2.924, 8.63, 13.975], [7.206, 5.754, 14.016], [4.407, 6.3, 14.621], [-6.04, 7.692, 14.532], [0.234, 9.206, 14.595], [-1.82, 4.8, 14.622], [-0.496, 2.263, 15.214], [-4.639, 5.173, 15.21], [1.651, 6.624, 15.363], [-2.489, 9.617, 15.371], [-7.381, 5.685, 16.129], [-3.238, 2.747, 16.095], [2.954, 4.165, 16.112], [-1.187, 7.16, 16.065], [6.401, 6.128, 16.787], [2.243, 9.07, 16.776], [0.115, 4.648, 16.746], [-4.063, 7.567, 16.707], [-0.528, 9.554, 17.536], [3.611, 6.614, 17.519], [1.467, 2.191, 17.506], [-2.684, 5.156, 17.493], [-1.23, 2.62, 18.172], [-5.409, 5.557, 18.223], [0.808, 7.036, 18.194], [4.967, 4.073, 18.166], [-8.168, 6.087, 18.98], [-4.003, 3.135, 18.97], [2.142, 4.561, 18.916], [-2.024, 7.507, 18.897], [1.474, 9.477, 19.679], [5.641, 6.572, 19.596], [-4.903, 7.965, 19.618], [-0.732, 4.986, 19.624]]}}], "notes_on_the_results": {"notes": ["in cell 2 the two interfaces together are rich in the semiconductor's anions, as the search could choose among a face's endings and add atoms; a real contact with fewer to draw on could have another barrier", "at electron barriers under 0.08 eV the Fermi level is inside r²SCAN's own conduction band, whose electrons may hold the barrier up", "in all of its cells the two crystals have mixed, so the interface isn't abrupt: the barrier there is that of the mixed layer found, and not of the contact's own crystal and face, and the interface energy includes the heat of that reaction, as far as this thin cell and short search let it go", "the search could add or remove atoms at the chemical potentials given, as if from a reservoir, and the interface energy includes what that gained; had the two crystals been their only source, with pure elements left over or the alloy's proportions shifted, the same cells would give 0.57 J/m², or less if those elements reacted in turn"]}, "run_times": ["structure search with the learned potential PET-MAD, 4 runs (166 to 196 atoms): 857 to 1,175 s each on 16 vCPUs (AMD EPYC).", "r²SCAN relaxation in our DFT code (186 atoms): 235 s on 60 vCPUs (AMD EPYC).", "r²SCAN single point in our DFT code (186 atoms): 1,465 s on 60 vCPUs (AMD EPYC).", "r²SCAN relaxation in our DFT code (166 atoms): 665 s on 16 vCPUs (Intel Xeon).", "r²SCAN single point in our DFT code (166 atoms): 181 s on 60 vCPUs (AMD EPYC)."]}